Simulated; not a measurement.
{"formula": "Y3S2", "space_group": "R-3m", "property": "a calculation that gave no result", "of": {"calculation": "magnetocrystalline anisotropy", "settings": {"functional": "r2SCAN", "self-consistent": false}}, "method": {"name": "magnetocrystalline anisotropy, for the crystal as relaxed in r²SCAN", "program": "dft"}, "notes": ["The remaining notes are on the crystal's structure and ground state.", "r²SCAN can give a metal moments that are too large, or that the real one lacks, and can choose the wrong order."], "structure": {"cell": {"a": 3.83, "c": 28.496}, "sites": [["Y", "3a", 0, 0, 0], ["Y", "6c", 0, 0, 0.2172], ["S", "6c", 0, 0, 0.3906]], "relaxed_in": "r²SCAN", "starting_structure": "a calculated one from the Alexandria database"}, "ground_state": {"method": "r²SCAN", "program": "dft", "energy_above_hull_meV_per_atom": 0, "magnetic_order": "ferromagnetic", "kind_of_order_is_decided_in_this_method": false}, "notes_on_the_results": {"notes": ["The anisotropy is not settled, since the spins' response to spin–orbit coupling could not be solved."]}, "run_times": {"this_calculation": ["r²SCAN single point with force-theorem magnetic anisotropy, stopped by an error (5 atoms, 432 k-points, spin-polarised): 16 s on 16 vCPUs (AMD EPYC)."]}}